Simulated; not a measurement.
{"stack_from_the_bottom_up": "Al-terminated CuAl2(110) | RhAl(110)", "subject": "The electrical resistance and the adhesion of a clean, sharp join of two conductors, as at the floor of a via in a chip's wiring.", "series": ["Sharp joins with Al-terminated CuAl2(110) (what changes is the other conductor, and with it the match of the lattices)", "Sharp joins with RhAl(110) (what changes is the other conductor, and with it the match of the lattices)"], "method": {"structure": "Plane-wave PAW r²SCAN in our DFT code, at 0 K, with a smooth cutoff centred on 450 eV and no spin–orbit coupling. The slab has 172 atoms and 101 Å², with vacuum beyond it and a dipole correction. Its crystals share one plane lattice, at which each bulk was relaxed along the normal. Each lead's outer planes keep that bulk's spacing, and the upper ones move as one block. The rest was relaxed with 8 k-points in the plane and 0.2 eV of Gaussian smearing, without spin.", "search": "The learned potentials PET-MAD-XS and PET-MAD proposed forms, in 360 relaxations and short anneals. Those varied each crystal's translation and twin, and the number of each lead's atoms at its face (by whole formula units), which come from or go to its bulk. 2 of 2 independent searches ended within 0.01 J/m² of PET-MAD's lowest. r²SCAN relaxed 6 forms, and a further search followed. It held a compound lead's face at a fixed, higher count of atoms, in 14 separate runs on the same potentials, with 795 relaxations and anneals in all. Added atoms could reach further out by their own volume, but forms whose first layers mixed were set aside. Searches like the first, with that room, went on from its lowest forms for 540 more. r²SCAN relaxed 20 new forms, and the lowest of all that kept both leads' crystals whole is given. The faces, their terminations and orientation, and the repeat were chosen, and not searched. The interfaces were kept sharp, so mixing and reaction weren't tried.", "resistance": "Landauer transmission at zero bias between two semi-infinite perfect crystals, from plane-wave PAW DFT in our DFT code, in r²SCAN, PBEsol and LAK (the meta-GGA of Lebeda, Aschebrock and Kümmel), all on one structure. The junction's potential comes from a slab of 327 atoms, with about 15 Å or more of each crystal, k-points that span 38 Å or more, a Gaussian smearing of 0.1 eV and no search for lower electronic states. Each crystal's potential comes from a bulk run of its own. The plane waves fade out smoothly around 450 eV in r²SCAN, 360 eV in PBEsol and 570 eV in LAK. The conductance per area, G, is averaged over the electrons' energies at 300 K, with the atoms at rest, and is summed over 50 inequivalent k-points in r²SCAN, on a fixed mesh of 12×8. With G₁ and G₂ the perfect crystals' ballistic conductances, the specific resistance is 1/G − (1/G₁ + 1/G₂)/2, a formula that takes the arriving electrons' directions to be randomised. 1 fΩ m² is 10⁻¹⁵ Ω m².", "adhesion": "The work of adhesion parts two materials. A bare lead is left with a perfect, pure face, for which any atoms come from or go to its bulk. Each half keeps the stack's plane lattice, and was shaken and relaxed by r²SCAN, with no search for reconstructions. The energies are single points with 20 k-points and 0.15 eV of smearing, extrapolated to none, each with a search for lower electronic states, which tries other magnetic orders in r²SCAN only. PBEsol and RPBE use r²SCAN's structures, scaled evenly to their own mean volume of the two leads."}, "checks_and_errors": {"resistance": "This method missed its lab check. On sharp joins of 27 pairs of elemental metals, the main method differed from the resistances measured in cold, mostly sputtered multilayers by a factor of 1.8 on average, with 16 too high, and several off by over threefold. A magnet counted by a quarter of the sum of its two spins' resistances. Without the 4 pairs that mix most in those samples the mean factor was 1.6. Where two pairs' measurements differ by over 75%, it ordered them rightly 83% of the time. Through a layer of h-BN it was many orders of magnitude under the one measurement, whose transferred sheet may not have been in clean contact. We found no usable measurement for a conducting liner, a residue or a compound's join. As a second code, SIESTA with TBtrans repeated 88 of our smaller junctions in PBEsol, on the same structures and by the same formula. Of those, 53 had a liner or residue, and 81 were drawn at random. It gave no result on 2 more. It hadn't finished 2 more. Our DFT code's whole resistance differed from SIESTA's by a median 1.9%, and by at most 17%.", "adhesion": "Works of adhesion missed our lab check, on 12 similar pairs, nearly all with Cu. Clean cells at 0 K differed from the measurements, most of which were made hot, by 99% of their size on average (10 too high).", "our_tests_of_these_stacks": "In 12 stacks, longer leads with refined k-points moved the resistance by under 4%, but by 9% through graphene. In eight, denser k-points moved the work by under 1%. Relaxing 4 Å more of each lead moved the work by up to 3%, and the resistance by up to 4% in six joins and by 5, 9 and 21% through three crystalline films. In 12 joins drawn at random, a search of twice the effort from another seed found a form over 0.01 J/m² lower once, by 0.02 J/m². Another orientation can change both values far more. ", "limits": "A real join is often rough, mixed or contaminated. A small repeat has no widely spaced misfit dislocations, and fixes the crystals' orientation and strain."}, "layers_in_r²SCAN": {"lower CuAl2": {"crystal": "θ phase", "surface_cells": 5, "principal_strains_in_the_plane_percent": [-0.4, -0.4], "strain_along_the_normal_percent": 0.3}, "upper RhAl": {"crystal": "CsCl type", "surface_cells": 8, "principal_strains_in_the_plane_percent": [0.4, 0.4], "strain_along_the_normal_percent": -0.3, "least_angle_between_its_closest_rows_and_those_of_the_crystal_below_deg": 22}, "atoms_added_to_the_lower_and_the_upper_lead's_perfect_face": [12, 0]}, "resistance": {"by_method": {"r²SCAN": {"specific_resistance_fOhm_m2": 2.89, "conductance_per_fOhm_m2": 0.2134, "perfect_crystal's_ballistic_conductance_per_fOhm_m2": {"lower CuAl2": 0.893, "upper RhAl": 0.406}, "percent_of_channels_reflected": {"lower CuAl2": 76.1, "upper RhAl": 47.4}, "percent_that_must_reflect_for_want_of_a_channel_at_the_same_wavevector_of_this_cell": {"lower CuAl2": 55.0, "upper RhAl": 0.0}, "change_in_the_resistance_on_every_other_k_point_percent": -2.2}, "PBEsol": {"specific_resistance_fOhm_m2": 2.67, "conductance_per_fOhm_m2": 0.2264, "perfect_crystal's_ballistic_conductance_per_fOhm_m2": {"lower CuAl2": 0.922, "upper RhAl": 0.416}, "percent_of_channels_reflected": {"lower CuAl2": 75.5, "upper RhAl": 45.5}, "percent_that_must_reflect_for_want_of_a_channel_at_the_same_wavevector_of_this_cell": {"lower CuAl2": 55.0, "upper RhAl": 0.0}, "change_in_the_resistance_on_every_other_k_point_percent": -2.4}, "LAK": {"specific_resistance_fOhm_m2": 3.15, "conductance_per_fOhm_m2": 0.2001, "perfect_crystal's_ballistic_conductance_per_fOhm_m2": {"lower CuAl2": 0.879, "upper RhAl": 0.391}, "percent_of_channels_reflected": {"lower CuAl2": 77.2, "upper RhAl": 48.8}, "percent_that_must_reflect_for_want_of_a_channel_at_the_same_wavevector_of_this_cell": {"lower CuAl2": 55.0, "upper RhAl": 0.0}, "change_in_the_resistance_on_every_other_k_point_percent": -1.3}}, "range_across_methods_as_percent_of_their_mean": 16.4, "what_it_adds_to_a_via_of_10_by_10_nm_in_r²SCAN_ohm": 28.9, "specific_resistance_if_the_join_scattered_every_electron_at_random_from_r²SCAN's_leads_fOhm_m2": 1.79}, "adhesion": {"lower CuAl2 | upper RhAl": {"work_of_adhesion_J_m2": {"r²SCAN": 2.77, "PBEsol": 2.85, "RPBE": 2.2}, "work_functions_of_the_parted_faces_in_r²SCAN_eV": {"lower half": 4.37, "upper half": 4.92}}}, "other_low_forms": [{"r²SCAN_energy_over_the_given_form_J_m2": 0.006, "r²SCAN_specific_resistance_fOhm_m2": 2.83}], "with_copper_for_comparison": {"Cu(111) | Al-terminated CuAl2(110)": {"work_of_adhesion_J_m2": {"r²SCAN": 2.43, "PBEsol": 2.59, "RPBE": 1.79}}}, "bonds_and_charges_in_r²SCAN": {"lower CuAl2 | upper RhAl": {"spacing_of_the_two_first_layers_A": 2.0, "their_ranges_of_heights_A": [0.06, 0.18], "pairs_of_the_two_materials": {"Al-Al": {"shortest_A": 2.84, "within_2.9_A": {"per_nm2": 13.8, "mean_A": 2.87}}, "Al-Rh": {"shortest_A": 2.51, "within_3.16_A": {"per_nm2": 15.8, "mean_A": 2.52}}, "Cu-Al": {"shortest_A": 2.94, "within_3.04_A": {"per_nm2": 4.0, "mean_A": 2.99}}, "Cu-Rh": {"shortest_A": 3.52}}, "atoms_at_the_interface": {"lower CuAl2": {"Al": {"atoms": 8}}, "upper RhAl": {"Rh": {"atoms": 8}, "Al": {"atoms": 8}}}}, "the leads' deeper relaxed planes": {"lower CuAl2": {"Al": {"atoms": 20}, "Cu": {"atoms": 10}}, "upper RhAl": {"Rh": {"atoms": 16}, "Al": {"atoms": 16}}}}, "notes": ["The given form has 12 atoms added to the lower CuAl2's perfect face. That takes diffusion, so a real interface needn't reach it. ", "The first layer of a lead with added atoms, whose spacing is given, ends at the widest gap in height that begins within 1 Å of its outermost atom."], "structure": {"about": "The relaxed slab. Its first 35 atoms and its next 32 are perfect crystal, which the lower and the upper lead continue.", "cell_A": [[8.456, 0.0, 0.0], [-4.228, 11.9565, 0.0], [0.0, 0.0, 35.0]], "atoms_A": [["Al", 7.11, 2.391, 10.756], ["Al", 2.882, 4.783, 10.756], ["Al", -1.346, 7.174, 10.756], ["Al", 2.882, 9.565, 10.756], ["Al", 2.882, 0.0, 10.756], ["Al", 5.761, 4.783, 9.405], ["Al", 1.533, 7.174, 9.405], ["Al", -2.695, 9.565, 9.405], ["Al", 5.761, 0.0, 9.405], ["Al", 1.533, 2.391, 9.405], ["Al", 0.002, 4.783, 9.405], ["Al", 4.23, 7.174, 9.405], ["Al", 0.002, 9.565, 9.405], ["Al", 0.002, 0.0, 9.405], ["Al", 4.23, 2.391, 9.405], ["Al", -1.346, 7.174, 8.055], ["Al", 2.882, 9.565, 8.055], ["Al", 2.882, 0.0, 8.055], ["Al", 7.11, 2.391, 8.055], ["Al", 2.882, 4.783, 8.055], ["Cu", 4.996, 5.978, 7.277], ["Cu", 0.768, 8.37, 7.277], ["Cu", -3.46, 10.761, 7.277], ["Cu", 4.996, 1.196, 7.277], ["Cu", 0.768, 3.587, 7.277], ["Cu", 4.996, 3.587, 7.277], ["Cu", 0.768, 5.978, 7.277], ["Cu", 4.996, 8.37, 7.277], ["Cu", 0.768, 10.761, 7.277], ["Cu", 0.768, 1.196, 7.277], ["Al", -1.346, 4.783, 6.5], ["Al", 2.882, 7.174, 6.5], ["Al", -1.346, 9.565, 6.5], ["Al", 7.11, 0.0, 6.5], ["Al", 2.882, 2.391, 6.5], ["Rh", 2.886, 9.879, 26.518], ["Rh", -1.342, 9.879, 26.518], ["Rh", 7.114, 0.912, 26.518], ["Rh", 2.886, 0.912, 26.518], ["Rh", -1.342, 3.901, 26.518], ["Rh", 2.886, 3.901, 26.518], ["Rh", -1.342, 6.89, 26.518], ["Rh", 2.886, 6.89, 26.518], ["Al", 0.772, 11.374, 26.518], ["Al", -3.456, 11.374, 26.518], ["Al", 5.0, 2.406, 26.518], ["Al", 0.772, 2.406, 26.518], ["Al", 5.0, 5.395, 26.518], ["Al", 0.772, 5.395, 26.518], ["Al", 5.0, 8.385, 26.518], ["Al", 0.772, 8.385, 26.518], ["Rh", 0.772, 9.879, 28.618], ["Rh", -3.456, 9.879, 28.618], ["Rh", 5.0, 0.912, 28.618], ["Rh", 0.772, 0.912, 28.618], ["Rh", 5.0, 3.901, 28.618], ["Rh", 0.772, 3.901, 28.618], ["Rh", 5.0, 6.89, 28.618], ["Rh", 0.772, 6.89, 28.618], ["Al", -1.342, 11.374, 28.618], ["Al", 2.886, 11.374, 28.618], ["Al", 2.886, 2.406, 28.618], ["Al", 7.114, 2.406, 28.618], ["Al", 2.886, 5.395, 28.618], ["Al", -1.342, 5.395, 28.618], ["Al", 2.886, 8.385, 28.618], ["Al", -1.342, 8.385, 28.618], ["Al", 7.11, 2.395, 16.195], ["Al", 2.881, 4.819, 16.371], ["Al", -1.346, 7.178, 16.66], ["Al", 2.883, 9.567, 16.65], ["Al", -1.345, 11.931, 16.367], ["Cu", 4.992, 1.171, 15.944], ["Cu", 0.773, 3.621, 15.941], ["Cu", 5.032, 6.012, 15.784], ["Cu", 0.766, 8.373, 15.765], ["Cu", -3.496, 10.735, 15.787], ["Cu", 0.803, 10.735, 15.788], ["Cu", 0.774, 1.171, 15.95], ["Cu", 4.99, 3.62, 15.948], ["Cu", 0.732, 6.012, 15.786], ["Cu", 4.997, 8.373, 15.763], ["Al", 2.881, 11.933, 14.776], ["Al", 2.882, 2.396, 15.136], ["Al", -1.346, 4.814, 14.778], ["Al", 2.881, 7.192, 14.838], ["Al", -1.345, 9.555, 14.837], ["Al", 5.716, 2.396, 13.706], ["Al", 1.52, 4.788, 13.689], ["Al", 5.759, 7.185, 13.641], ["Al", 1.526, 9.564, 13.644], ["Al", 1.518, 0.006, 13.692], ["Al", 0.046, 2.392, 13.706], ["Al", 4.245, 4.782, 13.692], ["Al", 0.009, 7.18, 13.642], ["Al", 4.233, 9.559, 13.642], ["Al", 4.243, 0.0, 13.69], ["Al", -1.346, 4.78, 12.185], ["Al", 2.882, 7.177, 12.218], ["Al", -1.346, 9.562, 12.217], ["Al", 7.109, 0.003, 12.184], ["Al", 2.882, 2.392, 12.433], ["Cu", 4.974, 3.58, 11.557], ["Cu", 0.776, 5.972, 11.527], ["Cu", 4.995, 8.37, 11.516], ["Cu", 0.759, 10.768, 11.527], ["Cu", 0.789, 1.204, 11.557], ["Cu", 4.975, 1.205, 11.56], ["Cu", 0.789, 3.579, 11.56], ["Cu", 4.989, 5.972, 11.531], ["Cu", 0.768, 8.37, 11.519], ["Cu", -3.453, 10.768, 11.531], ["Rh", 0.755, 9.883, 20.238], ["Rh", -3.44, 9.884, 20.237], ["Rh", 4.986, 0.925, 20.214], ["Rh", 0.785, 0.927, 20.214], ["Rh", 4.985, 3.884, 20.214], ["Rh", 0.783, 3.885, 20.214], ["Rh", 4.982, 6.882, 20.237], ["Rh", 0.787, 6.883, 20.238], ["Al", -1.343, 11.387, 20.206], ["Al", 2.885, 11.364, 20.074], ["Al", 2.885, 2.405, 20.224], ["Al", 7.113, 2.405, 20.258], ["Al", 2.884, 5.38, 20.204], ["Al", -1.344, 5.403, 20.077], ["Al", 2.885, 8.4, 20.161], ["Al", -1.344, 8.367, 20.159], ["Rh", -1.342, 9.876, 22.332], ["Rh", 2.886, 9.885, 22.322], ["Rh", 2.885, 0.911, 22.353], ["Rh", 7.113, 0.899, 22.321], ["Rh", 2.885, 3.9, 22.353], ["Rh", -1.343, 3.912, 22.321], ["Rh", 2.885, 6.891, 22.332], ["Rh", -1.343, 6.883, 22.322], ["Al", -3.459, 11.376, 22.321], ["Al", 0.774, 11.376, 22.321], ["Al", 0.771, 2.405, 22.329], ["Al", 4.999, 2.406, 22.329], ["Al", 0.769, 5.391, 22.321], ["Al", 5.002, 5.391, 22.321], ["Al", 0.772, 8.384, 22.326], ["Al", 4.999, 8.384, 22.325], ["Rh", -3.456, 9.878, 24.423], ["Rh", 0.772, 9.879, 24.423], ["Rh", 0.767, 0.91, 24.425], ["Rh", 5.004, 0.91, 24.425], ["Rh", 0.767, 3.902, 24.425], ["Rh", 5.004, 3.902, 24.425], ["Rh", 0.772, 6.89, 24.423], ["Rh", 4.999, 6.89, 24.423], ["Al", 2.886, 11.369, 24.428], ["Al", -1.342, 11.368, 24.431], ["Al", 7.114, 2.406, 24.419], ["Al", 2.886, 2.406, 24.438], ["Al", -1.342, 5.4, 24.428], ["Al", 2.886, 5.4, 24.431], ["Al", -1.342, 8.379, 24.422], ["Al", 2.886, 8.389, 24.422], ["Cu", -1.345, 4.688, 17.218], ["Al", 0.702, 11.378, 18.199], ["Al", -3.389, 11.381, 18.198], ["Al", 0.77, 8.383, 18.23], ["Cu", 7.11, 0.099, 17.211], ["Al", 5.18, 2.402, 18.173], ["Cu", -1.348, 9.642, 17.415], ["Al", 0.588, 2.406, 18.172], ["Cu", 2.884, 7.109, 17.421], ["Al", 0.835, 5.388, 18.199], ["Al", 4.996, 8.383, 18.228], ["Al", 4.929, 5.385, 18.198]]}, "run_times": ["r²SCAN relaxation of a bulk crystal, in our DFT code, 2 runs (2 to 6 atoms): 11 to 13 s each on 16 vCPUs (AMD EPYC, Intel Xeon).", "r²SCAN relaxation of the bulk crystals on their common plane lattice, in our DFT code (6 atoms): 64 s on 16 vCPUs (Intel Xeon).", "search for the stack's forms with the learned potentials PET-MAD-XS and PET-MAD, 4 runs (160 to 172 atoms): 622 to 2,196 s each on 16 vCPUs (AMD EPYC, Intel Xeon).", "r²SCAN relaxation of the stack, in our DFT code, 26 runs (158 to 178 atoms): 16 to 36 s each on one H100.", "r²SCAN single point of a strained bulk crystal, in our DFT code, 2 runs (2 to 6 atoms): 74 to 125 s each on 16 vCPUs (Intel Xeon).", "search at one count of a lead's atoms with the learned potentials PET-MAD-XS and PET-MAD, 14 runs (160 to 178 atoms): 299 to 980 s each on 16 vCPUs (AMD EPYC, Intel Xeon).", "r²SCAN single point, in our DFT code, 2 runs (172 atoms): 66 to 79 s each on one H100.", "r²SCAN relaxation of one of the parted halves, in our DFT code (80 atoms): 188 s on 16 vCPUs (Intel Xeon).", "r²SCAN single point, in our DFT code, 2 runs (80 atoms): 514 to 907 s each on 16 vCPUs (AMD EPYC, Intel Xeon).", "PBEsol relaxation of a bulk crystal, in our DFT code, 2 runs (2 to 6 atoms): 8 to 15 s each on 16 vCPUs (AMD EPYC).", "PBEsol single point, in our DFT code, 2 runs (80 atoms): 348 to 462 s each on 16 vCPUs (Intel Xeon).", "RPBE relaxation of a bulk crystal, in our DFT code, 2 runs (2 to 6 atoms): 9 to 29 s each on 16 vCPUs (AMD EPYC).", "RPBE single point, in our DFT code, 2 runs (80 atoms): 338 to 654 s each on 16 vCPUs (Intel Xeon).", "r²SCAN relaxation of one of the parted halves, in our DFT code (80 atoms): 14 s on one H100.", "PBEsol single point, in our DFT code (172 atoms): 33 s on one H100.", "RPBE single point, in our DFT code (172 atoms): 35 s on one H100.", "PBEsol single point of a strained bulk crystal, in our DFT code (6 atoms): 67 s on 16 vCPUs (Intel Xeon).", "RPBE single point of a strained bulk crystal, in our DFT code (6 atoms): 66 s on 16 vCPUs (Intel Xeon).", "r²SCAN transmission in our DFT code, 3 runs (315 to 327 atoms): 127 to 148 s each on one H100.", "PBEsol transmission in our DFT code, 2 runs (315 to 327 atoms): 92 to 94 s each on one H100.", "LAK transmission in our DFT code, 2 runs (315 to 327 atoms): 173 to 180 s each on one H100.", "r²SCAN single point, in our DFT code (160 atoms): 1,376 s on 32 vCPUs (Intel Xeon).", "PBEsol single point, in our DFT code (160 atoms): 766 s on 32 vCPUs (AMD EPYC 9755).", "RPBE single point, in our DFT code (160 atoms): 479 s on 32 vCPUs (Intel Xeon)."]}